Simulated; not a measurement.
{"formula": "CuZn2AlSe4", "space_group": "I-42m", "property": "surface energy and band edges", "of": {"face": "(1 1 0)", "terminations": ["Zn2Se2, with CuAlSe2 at 1.99 Å beneath it as cut", "CuAlSe2, with Zn2Se2 at 1.99 Å beneath it as cut"]}, "method": {"name": "r²SCAN on a slab, with HSE06 for the band edges that are marked so", "program": "dft", "known_error": "In our tests on ten faces, ionisation energies were on average 0.4 eV off in HSE06 and 0.8 in r²SCAN, and up to 1.1 and 1.7 too low (MgO), and seven faces' affinities 0.3 and 0.4 eV off on average, and up to 0.9 and 1.2; the surface energy is untested."}, "notes": ["The cut breaks 4.5 Zn–Se (2.45 Å), 2.2 Al–Se (2.40 Å) and 2.2 Cu–Se (2.42 Å) bonds per nm², for the two new faces together.", "The slab's two sides differ, so its energy and stress are their means, and any pair of numbers is in the order of the terminations.", "The slab is bare and stoichiometric. A learned potential (PET-OMat) chose its cut and starting positions, from which r²SCAN relaxed it, with its middle held. A reconstruction may have been missed.", "The remaining notes are on the crystal's structure and ground state.", "r²SCAN puts Cu's and Ag's filled d levels too high, so such a compound's gap is typically 0.6 to 1.1 eV too narrow, and can close."], "structure": {"cell": {"a": 5.633, "c": 11.182}, "sites": [["Cu", "2a", 0, 0, 0], ["Zn", "4d", 0, 0.5, 0.25], ["Al", "2b", 0, 0, 0.5], ["Se", "8i", 0.2485, 0.2485, 0.3781]], "relaxed_in": "r²SCAN", "starting_structure": "a calculated one, made by putting other elements into a structure from the Materials Project or the Crystallography Open Database and relaxing it with the learned potential PET-OMat", "slab": {"atoms": 40, "thickness_A": 19.9, "surface_cell": {"a": 6.86, "b": 6.86, "gamma": 109.1}}}, "values": {"mean_surface_energy_J_per_m2": 0.47, "ionisation_energy_eV": [5.45, 5.35], "electron_affinity_eV": [3.98, 3.88], "ionisation_energy_hse06_eV": [6.06, 5.95], "electron_affinity_hse06_eV": [3.81, 3.71], "mean_tensile_surface_stress_averaged_over_directions_N_per_m": 0.4, "outer_atoms_move_out_from_slab_middle_A": [{"Se": {"least": 0.03, "greatest": 0.34}, "Zn": -0.52}, {"Cu": -0.55, "Al": -0.54, "Se": 0.16}]}, "ground_state": {"method": "r²SCAN", "program": "dft", "energy_above_hull_meV_per_atom": 0, "magnetic_order": "none"}, "run_times": {"this_property": ["The learned potential PET-OMat, first guess at the structure, which DFT may not use (8 atoms): 14 s on 4 vCPUs (AMD EPYC).", "The learned potential PET-OMat, screening and relaxations of candidate slabs, 3 runs (at most 128 atoms): from 33 s (1 face) to 6.3 min (13 faces) on 16 vCPUs (AMD EPYC), summing to 7.9 min.", "r²SCAN single point, 4 runs (cell with vacuum): from 23 s (40 atoms, 9 k-points) to 55 s (64 atoms, 8 k-points) on 16 vCPUs (AMD EPYC), summing to 2.3 min.", "r²SCAN single point, 9 runs: from 11 s (8 atoms, 63 k-points) to 70 s (32 atoms, 16 k-points, cell with vacuum) on 4 vCPUs (AMD EPYC), summing to 5.0 min.", "r²SCAN relaxation in a fixed cell, 6 runs (cell with vacuum): from 15 s (24 atoms, 9 k-points, 5 steps) to 59 s (64 atoms, 6 k-points, 4 steps) on 16 vCPUs (AMD EPYC), summing to 3.1 min.", "r²SCAN single point with band energies, 3 runs (cell with vacuum): from 38 s (32 atoms, 16 k-points, bands at 28 k-points) to 2.8 min (64 atoms, 8 k-points, bands at 18 k-points) on 16 vCPUs (AMD EPYC), summing to 4.1 min.", "r²SCAN single point with band energies (8 atoms, 75 k-points, bands at 1 k-point): 8 s on 4 vCPUs (AMD EPYC).", "HSE06 single point (8 atoms, 75 k-points): 16 s on 16 vCPUs (AMD EPYC).", "HSE06 single point, 3 runs (cell with vacuum): from 3.6 min (24 atoms, 4 k-points) to 62 min (48 atoms, 3 k-points) on 16 vCPUs (AMD EPYC), summing to 69 min.", "Together these used 24 vCPU-hours.", "These runs were for 3 cuts of its faces together."]}}